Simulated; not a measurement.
{"formula": "FeScO3", "space_group": "P6_3/mmc", "property": "orbital make-up of the electronic states", "method": {"name": "r²SCAN+U (U = 2.5 eV on Fe), with Löwdin's projections of the states", "program": "our DFT code", "known_error": "In our tests on eleven compounds of Cr to Ni, VASP's U, which acts on other orbitals than our DFT code's, gave the d states 1 to 9 points more of the valence edge, in one made the lowest empty state another band's, and moved the d states' centre up by up to 0.4 eV and the anion's p down by up to 0.6 in the five where those were compared, while another choice of orbitals often changes a share by 10 to 60% of itself."}, "notes": ["Our DFT code projects the states on free atoms' orbitals, made orthogonal by Löwdin's method, and our own script averages over energy, so counts and shares are approximate.", "A shell's centre is the mean energy of the middle 80% of its filled states, over all its element's atoms, and its marks are the means around their 10% and 90% points. Its count includes its share of the bonds, so a formally empty shell has one too.", "What a shell has below the lowest energy that is counted, as in the 2s bands of N, O and F, is left out, so its count can be short.", "Energies are from the valence-band top, and states are counted down to −12 eV. A shell may have gaps between its marks, so its centre is a mean and needn't be a level. Weight in a distant band can pull a mark far out, and the centre too.", "The U lowers the filled states of the shell that it acts on and raises the empty ones, so these figures depend on its size.", "The shares of the highest filled and the lowest empty state are means over any states that are degenerate with them. Those within 0.3 eV can differ, since a flatter band nearby can outweigh that state.", "The rest of the states lies in shells that aren't named, such as most elements' outer s, or in no orbital, as between the atoms. Most metals' empty p shells aren't projected on, so their neighbours' counts and shares take in part of that weight.", "The d shell of Sc is wide enough to take in part of the neighbours' states, so its weight in the filled states can be too high.", "The remaining notes are on the crystal's structure and ground state.", "Another structure of this formula, one from the Materials Project in space group P6_3cm, lies 10 meV per atom below the crystal.", "In our tests on oxides, the gap in r²SCAN with a U missed measured ones by 0.5 eV on average, and was about as often too wide as too narrow.", "r²SCAN+U can choose the wrong magnetic order, or give one to a crystal that really has none."], "caution": "The crystal's structure or ground state is in some doubt; see the notes after the results.", "values": {"filled_shells": {"Fe 3d": {"electrons_per_atom": 5.7, "centre_eV": -5.78, "lower_mark_eV": -7.3, "upper_mark_eV": -2.0}, "Sc 3d": {"electrons_per_atom": 1.1, "centre_eV": -3.02, "lower_mark_eV": -4.7, "upper_mark_eV": -1.5}, "O 2p": {"electrons_per_atom": 5.1, "centre_eV": -2.82, "lower_mark_eV": -5.5, "upper_mark_eV": -1.0}}, "shares_within_0.3_eV_of_the_valence_band_top_percent": {"O 2p": 72, "Fe 3d": 22, "Sc 3d": 3, "the rest": 4}, "shares_within_0.3_eV_of_the_conduction_band_bottom_percent": {"Fe 3d": 85, "O 2p": 10, "Sc 3d": 1, "the rest": 5}, "shares_of_the_highest_filled_state_percent": {"O 2p": 75, "Fe 3d": 21, "Sc 3d": 1, "the rest": 3}, "shares_of_the_lowest_empty_state_percent": {"Fe 3d": 87, "O 2p": 7, "the rest": 6}}, "structure": {"cell": {"a": 3.309, "c": 11.898}, "sites": [["Fe", "2c", "1/3", "2/3", 0.25], ["Sc", "2a", 0, 0, 0], ["O", "2b", 0, 0, 0.25], ["O", "4f", "1/3", "2/3", 0.0823]], "relaxed_in": "r²SCAN+U (U = 2.5 eV on Fe)", "starting_structure": "a calculated one from the Alexandria database"}, "ground_state": {"method": "r²SCAN+U", "program": "our DFT code", "energy_above_hull_meV_per_atom": 33, "magnetic_order": "antiferromagnetic"}, "notes_on_the_results": {"notes": ["The remaining notes are on the crystal's structure and ground state.", "A non-collinear magnetic order, of which none was calculated, is likely to be lower.", "In its magnetic order, a distortion shifts atoms by up to 0.02 Å, which is averaged out in the structure that is given."]}, "run_times": {"this_property": ["Our DFT code, r²SCAN+U single point with density of states (40 atoms, 60 k-points, 450-point k-mesh for the density of states, spin-polarised): 2.0 min on 16 vCPUs (AMD EPYC)."]}}